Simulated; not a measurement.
{"formula": "La2Pd3Ga9", "space_group": "C2/c", "property": "plasma frequency and Fermi velocity", "method": {"name": "r²SCAN", "program": "The DFT code and BoltzTraP2 26.3.1", "known_error": "In our tests on 28 metals, its plasma frequencies missed the measured ones by 13% in the median and were mostly too high, most of all in the magnets Fe and FeSn, at 1.7 and 2.6 times the measured."}, "notes": ["BoltzTraP2 interpolated the bands from 927 irreducible k-points. The sums over the Fermi surface are at 300 K, without spin–orbit coupling. The plasma frequency is Drude's, unscreened. All electrons are taken to have one mean free path λ, which isn't calculated. Correlations that make electrons heavier are left out."], "structure": {"cell": {"a": 13.429, "b": 7.744, "c": 10.709, "beta": 114.27}, "sites": [["La", "8f", 0.1672, 0.0833, 0.2514], ["Pd", "4c", 0.25, 0.25, 0], ["Pd", "8f", 0.0848, 0.2473, 0.5017], ["Ga", "4e", 0, 0.3809, 0.25], ["Ga", "8f", 0.0585, 0.0907, 0.9256], ["Ga", "8f", 0.1004, 0.3183, 0.749], ["Ga", "8f", 0.1021, 0.4174, 0.0622], ["Ga", "8f", 0.2205, 0.4208, 0.4241]], "relaxed_in": "r²SCAN", "starting_structure": "a calculated one from the Alexandria database"}, "values": {"plasma_frequency_eV": 2.84, "rms_fermi_velocity_1e5_m_per_s": 3.88, "resistivity_times_mean_free_path_1e-16_ohm_m2": 25.5, "lowest_plasma_frequency_eV": 2.68, "highest_plasma_frequency_eV": 3.03, "resistivity_times_mean_free_path_along_best_axis_1e-16_ohm_m2": 23.2, "resistivity_times_mean_free_path_along_worst_axis_1e-16_ohm_m2": 27.9}, "ground_state": {"method": "r²SCAN", "program": "dft", "energy_above_hull_meV_per_atom": 52, "magnetic_order": "none"}, "notes_on_the_results": {"notes": ["The plasma frequency is 3.03 eV at 15° from [101], 2.79 along b and 2.68 along [10−1], with a root mean square of 2.84. On their own k-mesh, these sums have 0.37 states per eV and atom at the Fermi level.", "The resistivity times λ is 23.2 × 10⁻¹⁶ Ω m² at 21° from [101], 25.8 along b and 27.9 at 7° from [10−1], with a harmonic mean of 25.5."]}, "run_times": {"this_property": ["r²SCAN single point with band energies, 8 runs (28 atoms, 100 k-points): from 43 s (bands at 46 k-points) to 2.7 min (bands at 320 k-points) on 16 vCPUs, summing to 13 min.", "BoltzTraP2, band interpolation and Boltzmann transport, 4 runs (28 atoms, 9 bands): from 3 s (46 irreducible k-points) to 10 s (927 irreducible k-points) on 4 vCPUs (Intel Xeon), summing to 23 s.", "Together these used 3.4 vCPU-hours."]}}